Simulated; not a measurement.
{"formula": "NiGaGe", "space_group": "F-43m", "property": "surface energy and work function", "of": {"face": "(1 1 0)", "termination": "half a plane of NiGaGe, with NiGaGe at 1.99 Å beneath it as cut"}, "method": {"name": "r²SCAN on a slab", "program": "dft", "known_error": "In our r²SCAN tests, work functions were 0.2 eV too low on average and up to 0.7 (37 faces of 16 crystals), and five elements' mean surface energies within 21% of measurement; compounds' are untested."}, "notes": ["The slab has no spin, so any moment that Ni would take up at the face is left out.", "The surface stress is rough: in our test on one face of a metal, it went from 0.8 to 1.9 N/m with the mesh and the thickness.", "The cut leaves half of one plane on each side, and a face that ends in a whole plane can have very different values.", "The cut breaks 22.4 Ga–Ge (2.81 Å), 8.9 Ni–Ga (2.44 Å) and 8.9 Ni–Ge (2.44 Å) bonds per nm², for the two new faces together.", "The slab is bare and stoichiometric. A learned potential (PET-OMat) chose its cut and starting positions, from which r²SCAN relaxed it. A reconstruction may have been missed, and no other thickness was tried."], "structure": {"cell": {"a": 5.624}, "sites": [["Ni", "4a", 0, 0, 0], ["Ga", "4c", 0.25, 0.25, 0.25], ["Ge", "4d", 0.75, 0.75, 0.75]], "relaxed_in": "r²SCAN", "starting_structure": "a calculated one from the Open Quantum Materials Database", "slab": {"atoms": 48, "thickness_A": 15.9, "surface_cell": {"a": 3.98, "b": 11.25, "gamma": 90.0}}}, "values": {"surface_energy_J_per_m2": 1.28, "work_function_eV": 4.68, "tensile_surface_stress_averaged_over_directions_N_per_m": 1.2, "outer_atoms_move_out_from_slab_middle_A": {"Ni": -0.14, "Ga": -0.17, "Ge": -0.09}}, "ground_state": {"method": "r²SCAN", "program": "dft", "energy_above_hull_meV_per_atom": 30, "magnetic_order": "none"}, "notes_on_the_results": {"notes": ["Another cut of this face gives 1.23 J/m²."]}, "run_times": {"this_property": ["The learned potential PET-OMat, first guess at the structure, which DFT may not use (3 atoms): 7 s on 4 vCPUs (Intel Xeon).", "The learned potential PET-OMat, screening and relaxations of candidate slabs, 3 runs (at most 112 atoms): from 25 s (1 face) to 1.8 min (7 faces) on 16 vCPUs (AMD EPYC), summing to 2.7 min.", "r²SCAN relaxation in a fixed cell, 3 runs (cell with vacuum): from 61 s (15 atoms, 100 k-points, 5 steps) to 86 s (36 atoms, 49 k-points, 4 steps) on 4 vCPUs, summing to 3.7 min.", "r²SCAN relaxation in a fixed cell, 2 runs (cell with vacuum, 4 steps): 44 s (18 atoms, 100 k-points) and 92 s (48 atoms, 40 k-points) on 16 vCPUs (Intel Xeon).", "r²SCAN single point, 7 runs: from 18 s (3 atoms, 3,920 k-points) to 2.2 min (36 atoms, 100 k-points, cell with vacuum) on 4 vCPUs, summing to 8.5 min.", "r²SCAN single point, 3 runs: from 37 s (6 atoms, 2,310 k-points) to 3.0 min (48 atoms, 70 k-points, cell with vacuum) on 16 vCPUs (Intel Xeon), summing to 4.2 min.", "Together these used 3.3 vCPU-hours.", "These runs were for 5 cuts of its faces together."]}}